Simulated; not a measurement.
{"formula": "Ba2LaSbO6", "space_group": "R-3", "property": "infrared spectrum", "method": {"name": "r²SCAN, from the harmonic vibrations at Γ and the Born charges", "program": "dft", "known_error": "In our tests of r²SCAN on 200 measured infrared and Raman lines of 41 crystals, half of the frequencies were within 1.6% and nine in ten within 7%, soft ones worst, but no intensity was compared with a measurement."}, "notes": ["By symmetry, the optical modes are 4Ag + 4Eg, seen in Raman spectra alone; and 5Au + 5Eu, seen in infrared spectra alone.", "The lines are at their harmonic, transverse frequencies. Stability away from Γ wasn't calculated. Only some are described one by one, mostly the strongest. Intensities are areas, averaged over directions and for a mole of the formula as it's written. A relative one has the largest as 100, and is null where symmetry forbids the line. Brackets give the direction of the field that is absorbed. Only the main shares of the kinetic energy are given. A line with no motion named may still stretch bonds.", "The values leave out spin–orbit coupling.", "The remaining notes are on the crystal's structure and ground state.", "The gap in r²SCAN is typically 20 to 30% too narrow, by our tests."], "caution": "Some of these results are doubtful; see the notes after them.", "values": {"infrared_active_lines": 10, "strongest_line_cm-1": 577, "its_intensity_km_per_mol": 2145, "total_intensity_km_per_mol": 8544, "highest_polar_longitudinal_frequency_cm-1": 680, "lines": [{"frequency_cm-1": 38, "symmetry": "Eg", "relative_intensity": null, "raman_active": true, "kinetic_energy": "O 89%", "motion": "turns SbO₆ groups"}, {"frequency_cm-1": 91, "symmetry": "Au (∥ c)", "relative_intensity": 17, "raman_active": false, "kinetic_energy": "Ba 54%, O 23%"}, {"frequency_cm-1": 111, "symmetry": "Eu (⊥ c)", "relative_intensity": 24, "raman_active": false, "kinetic_energy": "Ba 55%, O 17%, Sb 16%"}, {"frequency_cm-1": 174, "symmetry": "Au (∥ c)", "relative_intensity": 24, "raman_active": false, "kinetic_energy": "La 65%, O 26%"}, {"frequency_cm-1": 181, "symmetry": "Eu (⊥ c)", "relative_intensity": 58, "raman_active": false, "kinetic_energy": "La 61%, O 29%"}, {"frequency_cm-1": 317, "symmetry": "Au (∥ c)", "relative_intensity": 33, "raman_active": false, "kinetic_energy": "Sb 55%, O 42%", "motion": "bends SbO₆ groups"}, {"frequency_cm-1": 326, "symmetry": "Eu (⊥ c)", "relative_intensity": 85, "raman_active": false, "kinetic_energy": "Sb 48%, O 48%", "motion": "bends SbO₆ groups"}, {"frequency_cm-1": 571, "symmetry": "Au (∥ c)", "relative_intensity": 52, "raman_active": false, "kinetic_energy": "O 94%", "motion": "stretches Sb–O antisymmetrically"}, {"frequency_cm-1": 577, "symmetry": "Eu (⊥ c)", "relative_intensity": 100, "raman_active": false, "kinetic_energy": "O 94%", "motion": "stretches Sb–O antisymmetrically"}, {"frequency_cm-1": 721, "symmetry": "Ag", "relative_intensity": null, "raman_active": true, "kinetic_energy": "O 100%", "motion": "stretches Sb–O symmetrically"}], "all_absorbing_lines_cm-1": [91, 111, 174, 181, 223, 267, 317, 326, 571, 577], "their_relative_intensities": [17, 24, 24, 58, 3, 3, 33, 85, 52, 100]}, "structure": {"cell": {"a": 6.14, "c": 14.85}, "sites": [["Ba", "6c", 0, 0, 0.2519], ["La", "3a", 0, 0, 0], ["Sb", "3b", 0, 0, 0.5], ["O", "18f", 0.031, 0.4664, 0.2441]], "relaxed_in": "r²SCAN", "starting_structure": "a calculated one from the Materials Project"}, "ground_state": {"method": "r²SCAN", "program": "dft", "energy_above_hull_meV_per_atom": 0, "magnetic_order": "none"}, "notes_on_the_results": {"notes": ["The second strongest line, at 326 cm⁻¹, is 85% as strong as the strongest, so a small error could make them change places.", "The Born charges, as means over directions and each element's atoms, are 2.69 for Ba, 4.37 for La, 5.05 for Sb and −2.47 for O."]}, "run_times": {"this_property": ["r²SCAN DFPT Γ-point phonons, permittivity and Born charges with their ground state (10 atoms, 4×4×4 k-mesh, 4×4×4 k-mesh for the field's response in a reduced basis): 2.0 min on 16 vCPUs (AMD EPYC)."]}}